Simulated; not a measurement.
{"formula": "Fe2Co4GaSi", "space_group": "R-3m", "property": "electric field gradients and quadrupole couplings", "method": {"name": "r²SCAN", "program": "dft", "known_error": "In our tests on 74 crystals, none a known magnet or with a U, 83 quadrupole couplings lay typically 10% from the measured ones, but small ones can be far off, and in four salts with nearly degenerate d orbitals Fe's Mössbauer splittings were mostly 1.6 to 3 times too large."}, "notes": ["The gradients are for atoms at rest. Vzz is the tensor's principal value of largest size. A coupling is the size of eQVzz/h, for the isotope's tabulated quadrupole moment Q (Stone, IAEA, INDC(NDS)-0833, 2021). A site's number counts its element's sites in the structure's order.", "At Fe, Co1, Co2 and Si, a coarser mesh of k-points may change the gradient by up to a quarter, or by 0.04 × 10²¹ V/m² where it is small.", "The gradients are those of the magnetic state, whose order, uneven filling of the orbitals or slight distortion can give a site a gradient or an asymmetry that the structure's symmetry forbids. Where it makes a site's atoms differ, the largest is given. An NQR line leaves out the hyperfine field of that order, which would split it.", "The remaining notes are on the crystal's structure and ground state.", "r²SCAN can give a metal moments that are too large, or that the real one lacks, and can choose the wrong order."], "values": {"sites": {"Fe": {"Vzz_1e21_V_per_m2": 0.12, "asymmetry": 0.0}, "Co1": {"Vzz_1e21_V_per_m2": -0.32, "asymmetry": 0.0, "isotope": "59Co", "quadrupole_coupling_size_MHz": 3.25, "highest_NQR_line_MHz": 0.695}, "Co2": {"Vzz_1e21_V_per_m2": 0.44, "asymmetry": 0.0, "isotope": "59Co", "quadrupole_coupling_size_MHz": 4.46, "highest_NQR_line_MHz": 0.955}, "Ga": {"Vzz_1e21_V_per_m2": 0.47, "asymmetry": 0.0, "Vzz_axis": "along c (towards a neighbouring Co)", "isotope": "69Ga", "quadrupole_coupling_size_MHz": 1.96, "highest_NQR_line_MHz": 0.981}, "Si": {"Vzz_1e21_V_per_m2": -0.43, "asymmetry": 0.0}}}, "structure": {"cell": {"a": 3.982, "c": 19.518}, "sites": [["Fe", "6c", 0, 0, 0.2505], ["Co", "6c", 0, 0, 0.1276], ["Co", "6c", 0, 0, 0.3779], ["Ga", "3a", 0, 0, 0], ["Si", "3b", 0, 0, 0.5]], "relaxed_in": "r²SCAN", "starting_structure": "a calculated one from the Materials Project"}, "ground_state": {"method": "r²SCAN", "program": "dft", "energy_above_hull_meV_per_atom": 0, "magnetic_order": "ferromagnetic"}, "notes_on_the_results": {"notes": ["By Löwdin's projections, Ga's p orbital along the axis of Vzz holds 0.99 electrons, and the two across it 0.99 each on average. These counts move charge from anions to cations, so they compare only between sites with like neighbours, and to about 0.03 electron. In our tests an imbalance of under 0.2 electron followed the gradient poorly."]}, "run_times": {"this_property": ["r²SCAN single point with electric field gradients, 2 runs (8 atoms, spin-polarised): 29 s (2,048 k-points) and 64 s (5,324 k-points) on 16 vCPUs (AMD EPYC).", "r²SCAN single point (8 atoms, 1,323 k-points, spin-polarised): 27 s on 16 vCPUs (AMD EPYC).", "Together these used 32 vCPU-minutes."]}}